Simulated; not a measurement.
{"formula": "YAuSnTe3", "space_group": "P2_1/m", "property": "Mössbauer parameters", "of": {"nucleus": "197Au"}, "method": {"name": "r²SCAN+rVV10", "program": "dft", "known_error": "Those of linear gold(I) were 11 to 38% too small, and those of square-planar gold(III) up to 1.9 mm/s off, most of all where the measured one is near zero."}, "notes": ["Spin–orbit coupling is left out, which can move the gradients at and beside Au, Sn and Te. In our tests it moved some heavy elements' by next to nothing, and Bi's in Bi₂Se₃ by over half.", "The remaining notes are on the crystal's structure and ground state.", "Without spin–orbit coupling, a narrow gap in r²SCAN+rVV10 of a compound of Sb, Te, Hg or Tl can be too wide as well as too narrow."], "structure": {"cell": {"a": 8.241, "b": 4.299, "c": 10.597, "beta": 107.06}, "sites": [["Y", "2e", 0.2138, 0.25, 0.178], ["Au", "2e", 0.6172, 0.25, 0.5998], ["Sn", "2e", 0.8076, 0.25, 0.2974], ["Te", "2e", 0.0759, 0.25, 0.8714], ["Te", "2e", 0.2034, 0.25, 0.4684], ["Te", "2e", 0.5314, 0.25, 0.8285]], "relaxed_in": "r²SCAN+rVV10", "starting_structure": "a calculated one from the Open Quantum Materials Database"}, "values": {"sites": {"Au": {"isomer_shift_mm_per_s": null, "quadrupole_splitting_mm_per_s": 2.5, "Vzz_1e21_V_per_m2": 22.5, "asymmetry": 0.55, "Vzz_axis": "at 77° to its shortest bond (to Te)"}}}, "ground_state": {"method": "r²SCAN+rVV10", "program": "dft", "energy_above_hull_meV_per_atom": 74, "magnetic_order": "none"}, "notes_on_the_results": {"notes": ["The parameters are for atoms at rest. Velocities are for the γ ray of 77.3 keV. The splitting has the sign of eQVzz, for the ground level's tabulated quadrupole moment Q of +547 mb (Stone, IAEA, INDC(NDS)-0833, 2021).", "At Au the isomer shift comes out as +0.38 mm/s.", "By Löwdin's projections in the DFT code, Au's d orbitals hold 9.75 electrons, and dxy + dx²−y² − (dxz + dyz)/2 − dz² is −0.02, with z along the axis of Vzz. These counts move charge from anions to cations, so they compare only between sites with like neighbours, and to about 0.03 electron. A positive imbalance makes Vzz more positive, but uneven p orbitals, which aren't counted, often outweigh it.", "The isomer shift is against a source in Pt, from the density at the nucleus by a straight line that is fitted to the measured shifts of 12 sites. It misses those by nearly a fifth of their range, so the shift isn't given as a value."]}, "run_times": {"this_property": ["r²SCAN+rVV10 single point with electric field gradients (12 atoms, 120 k-points): 56 s on 4 vCPUs (Intel Xeon).", "r²SCAN+rVV10 single point (12 atoms, 120 k-points): 13 s on 16 vCPUs (AMD EPYC).", "Together these used 7.2 vCPU-minutes."]}}